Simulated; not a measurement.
{"formula": "K2GeF6", "space_group": "P6_3mc", "property": "effective masses", "method": {"name": "r²SCAN without spin–orbit coupling or phonons, as the bare bands' conductivity masses, averaged over each edge's carriers at 300 K", "program": "The DFT code and BoltzTraP2 26.3.1", "known_error": "We have no test on bands as narrow as its holes', whose masses depend strongly on the functional, and whose real carriers often hop as small polarons, while in our tests the electrons' masses of 12 semiconductors were 8% off HSE06's."}, "notes": ["A carrier's mass is the harmonic mean over directions.", "The distance to the next band is the least at one k-point, among the states within 0.1 eV of the edge.", "The remaining notes are on the crystal's structure and ground state.", "The gap of a halide in r²SCAN is typically 25 to 35% too narrow, by our tests."], "values": {"electron_mass_mₑ": 0.67, "electron_masses_by_direction_mₑ": {"in the ab plane": 0.65, "along c": 0.7}, "electron_density_of_states_mass_mₑ": 0.66, "effective_density_of_conduction_states_at_300_K_per_cm3": 1.3e+19, "conduction_bottom_at": "Γ", "distance_to_the_next_conduction_band_eV": 0.95, "hole_mass_mₑ": 16, "hole_masses_by_direction_mₑ": {"in the ab plane": 14, "along c": 20}, "hole_density_of_states_mass_mₑ": 22, "effective_density_of_valence_states_at_300_K_per_cm3": 2.6e+21, "valence_top_at": "Γ", "distance_to_the_next_valence_band_eV": 0.0}, "structure": {"cell": {"a": 5.696, "c": 9.26}, "sites": [["K", "2a", 0, 0, 0], ["K", "2b", "1/3", "2/3", 0.2237], ["Ge", "2b", "1/3", "2/3", 0.8402], ["F", "6c", 0.1811, 0.8189, 0.7327], ["F", "6c", 0.4817, 0.5183, 0.9546]], "relaxed_in": "r²SCAN", "starting_structure": "a calculated one from the Materials Project"}, "ground_state": {"method": "r²SCAN", "program": "dft", "energy_above_hull_meV_per_atom": 0, "magnetic_order": "none"}, "notes_on_the_results": {"notes": ["Two bands meet at the valence top."]}, "run_times": {"this_property": ["r²SCAN single point with band energies, 3 runs (18 atoms, 48 k-points): from 12 s (bands at 26 k-points) to 14 s (bands at 30 k-points) on 4 vCPUs (AMD EPYC), summing to 38 s.", "r²SCAN single point with band energies, 3 runs (18 atoms, 48 k-points): from 10 s (bands at 55 k-points) to 26 s (bands at 320 k-points) on 16 vCPUs (AMD EPYC), summing to 57 s.", "BoltzTraP2, band interpolation and Boltzmann transport (18 atoms, 8 bands, 87 irreducible k-points): 6 s on 4 vCPUs (Intel Xeon).", "Together these used 18 vCPU-minutes."]}}